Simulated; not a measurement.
{"formula": "Sc2Cu4As5", "space_group": "I4/mmm", "property": "relaxed structure and formation energy", "method": {"name": "r²SCAN", "program": "dft", "known_error": "On compounds other than oxides and halides in our tests, it missed measured formation enthalpies by 0.06 eV per atom and volumes by 1.6% on average. Its competing phases and elements may have used any of our builds. Put on one zero, their energies agreed within 0.13 meV per atom in nine of ten, but about one magnetic run in fifty ended in another state."}, "notes": ["A learned potential took the relaxation's first steps, and DFT finished it. No distortion of lower symmetry was looked for, except any that an order of spins or orbitals brings, so the crystal may be unstable against one.", "The hull is built from a list of measured and predicted phases of these elements, in the same method. Most of those were relaxed by a learned potential and then loosely by DFT, which in a few left the potential's cell as it was.", "In our tests the cohesive energies of 22 transition metals missed by 0.4 eV per atom on average, and a compound carries its elements' errors in proportion.", "The states at the Fermi level are averaged over about 0.1 eV.", "A label such as As1 counts that element's sites, in the structure's order.", "The formation energy is relative to hcp Sc (ferromagnetic in r²SCAN, unlike the real metal; the moments lower that metal by about 40 meV per Sc atom), fcc Cu and black As (not its usual form).", "Our list of phases has no other structure of this formula, so none was compared."], "values": {"formation_energy_eV_per_atom": -0.552, "energy_above_hull_meV_per_atom": 31, "cohesive_energy_eV_per_atom": 4.01, "band_gap_eV": 0.0, "states_at_fermi_level_per_eV_per_atom": 0.33, "unenhanced_sommerfeld_coefficient_mJ_per_K2_per_mol_of_atoms": 0.78, "density_g_per_cm3": 6.6, "volume_Å3_per_atom": 16.44, "magnetic_order": "none", "dimensions_of_bonding": 3, "is_polar": false, "nearest_neighbours_Å": {"Cu–As": 2.47, "As–As": 2.67, "Sc–As": 2.84}, "neighbours": {"Sc": "8 As (4 at 2.84 and 4 at 2.88 Å) and 4 Cu at 3.20 Å", "Cu": "4 As at 2.47 Å, 5 Cu (4 at 2.67 and 1 at 3.20 Å) and 2 Sc at 3.20 Å [CuAs₄ tetrahedron, angles 99 to 115°]", "As1": "8 Cu at 2.47 Å", "As2": "4 As at 2.67 Å and 4 Sc at 2.88 Å", "As3": "4 Cu at 2.47 Å and 4 Sc at 2.84 Å"}, "shortest_distances_of_other_pairs_Å": {"Sc–Sc": 3.77}, "lowest_mixture_of_other_formulas": [{"formula": "ScAs", "space_group": "Fm-3m", "share_of_atoms": 0.364, "formation_energy_eV_per_atom": -1.593, "structure_is_from": "the Materials Project"}, {"formula": "Cu", "share_of_atoms": 0.336}, {"formula": "CuAs10", "space_group": "P-1", "share_of_atoms": 0.3, "formation_energy_eV_per_atom": -0.011, "structure_is_by_analogy": true}], "energy_above_that_mixture_meV_per_atom": 31}, "structure": {"cell": {"a": 3.77, "c": 25.445}, "sites": [["Sc", "4e", 0, 0, 0.1643], ["Cu", "8g", 0, 0.5, 0.0628], ["As", "2a", 0, 0, 0], ["As", "4d", 0, 0.5, 0.25], ["As", "4e", 0, 0, 0.3746]], "relaxed_in": "r²SCAN", "before_relaxation": {"source": "a calculated one, made by putting other elements into a structure from the Materials Project or the Crystallography Open Database and relaxing it with the learned potential PET-OMat", "space_group": "I4/mmm", "cell": {"a": 3.82, "c": 25.157}, "sites": [["Sc", "4e", 0, 0, 0.162], ["Cu", "8g", 0, 0.5, 0.063], ["As", "2a", 0, 0, 0], ["As", "4d", 0, 0.5, 0.25], ["As", "4e", 0, 0, 0.3731]]}}, "notes_on_the_results": {"notes": ["Through its 8 As, Sc shares faces with 4 Sc, edges with 4 Sc and 4 Cu, and corners with 4 Sc and 8 Cu. Through its 4 As, Cu shares edges with 2 Sc and 5 Cu, and corners with 4 Sc and 10 Cu (Cu–As–Cu 99 to 180°).", "No lower state came from starting with parallel spins."]}, "run_times": {"relaxation_and_ground_state": ["r²SCAN single point, 5 runs (11 atoms): from 7 s (49 k-points, spin-polarised) to 19 s (484 k-points) on 4 vCPUs (AMD EPYC), summing to 63 s.", "r²SCAN relaxation (11 atoms, 200 k-points, 5 steps): 7 s on 16 vCPUs (AMD EPYC).", "r²SCAN single point with band energies (11 atoms, 256 k-points, bands at 152 k-points): 11 s on 16 vCPUs (AMD EPYC).", "Together these used 9.0 vCPU-minutes."]}}